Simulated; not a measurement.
{"formula": "BaWF7", "space_group": "P2_1/m", "property": "relaxed structure and formation energy", "method": {"name": "r²SCAN+U (U = 3 eV on W)", "program": "dft", "known_error": "On oxides and halides with a U in our tests, it missed measured formation enthalpies by 0.03 eV per atom and volumes by 1% on average. Its competing phases and elements may have used any of our builds. Put on one zero, their energies agreed within 0.13 meV per atom in nine of ten, but about one magnetic run in fifty ended in another state."}, "notes": ["The values with spin–orbit coupling rest on a further run, with no atom moved and the spins started along c. All the others leave it out.", "The hull is built from a list of measured and predicted phases of these elements, in the same method. Most of those were relaxed by a learned potential and then loosely by DFT, which in a few left the potential's cell as it was.", "The energies of the metals with a U, and of O₂, F₂ and Cl₂, each have a shift that is fitted to measured formation enthalpies.", "In our tests on fluorides of Cr and Co, the method favoured the metal's higher valence by about 0.2 eV per metal atom, which bears on the energy above the hull.", "A label such as F1 counts that element's sites, in the structure's order.", "The formation energy is relative to bcc Ba, W's fitted energy and F₂'s fitted energy.", "The formation energy isn't corrected for spin–orbit coupling.", "The gap in r²SCAN+U may be too narrow, but a U on Mo or W can also open a gap in a crystal that is really a metal.", "The magnetic orders were compared without spin–orbit coupling, which is strong on W, and can change which is lowest.", "r²SCAN+U can choose the wrong magnetic order, or give one to a crystal that really has none.", "A U can give moments to a compound with one d electron that really has none, as it does the metal SrVO₃, and VO₂, whose ions really pair."], "caution": "Some of these results are doubtful; see the notes after them.", "structure": {"cell": {"a": 5.029, "b": 7.491, "c": 6.912, "beta": 94.13}, "sites": [["Ba", "2e", 0.0339, 0.25, 0.2986], ["W", "2e", 0.4561, 0.25, 0.7751], ["F", "2e", 0.1499, 0.25, 0.9326], ["F", "2e", 0.5799, 0.25, 0.5104], ["F", "2e", 0.6128, 0.25, 0.0441], ["F", "4f", 0.2013, 0.0799, 0.6434], ["F", "4f", 0.321, 0.5421, 0.2064]], "relaxed_in": "r²SCAN+U (U = 3 eV on W)", "before_relaxation": {"source": "a guess, made by putting other elements into another crystal's structure, and relaxing or resizing it with learned potentials", "space_group": "P2_1/m", "cell": {"a": 5.034, "b": 7.473, "c": 6.985, "beta": 94.33}, "sites": [["Ba", "2e", 0.029, 0.25, 0.3043], ["W", "2e", 0.4574, 0.25, 0.7741], ["F", "2e", 0.1717, 0.25, 0.9417], ["F", "2e", 0.5722, 0.25, 0.5118], ["F", "2e", 0.632, 0.25, 0.0319], ["F", "4f", 0.2009, 0.0798, 0.6445], ["F", "4f", 0.3285, 0.5375, 0.2186]]}}, "values": {"formation_energy_eV_per_atom": -3.323, "energy_above_hull_meV_per_atom": 0, "band_gap_eV": 1.86, "gap_is_direct": true, "least_direct_gap_eV": 1.86, "density_g_per_cm3": 5.81, "volume_Å3_per_atom": 14.43, "magnetic_order": "ferromagnetic", "kind_of_order_is_decided_in_this_method": false, "net_moment_μB_per_formula_unit": 1.0, "band_gap_with_spin_orbit_eV": 1.85, "dimensions_of_bonding": 3, "is_polar": false, "nearest_neighbours_Å": {"W–F": 1.92, "Ba–F": 2.64}, "neighbours": {"Ba": "10 F at 2.64 to 3.02 Å [1 more F at 3.51 Å]", "W": "7 F at 1.92 to 1.98 Å", "F1, F3 and F5": "1 W at 1.92 to 1.97 Å and 1 Ba at 2.64 to 2.72 Å", "F2 and F4": "1 W at 1.97 to 1.98 Å and 2 Ba at 2.78 to 3.02 Å"}, "shortest_distances_of_other_pairs_Å": {"Ba–W": 3.79}, "lowest_mixture_of_other_formulas": [{"formula": "BaWF6", "space_group": "C2/m", "share_of_atoms": 0.444, "formation_energy_eV_per_atom": -3.339, "structure_is_by_analogy": true}, {"formula": "WF6", "space_group": "Pnma", "share_of_atoms": 0.389, "formation_energy_eV_per_atom": -2.807, "structure_is_from": "the Materials Project"}, {"formula": "BaF2", "space_group": "Fm-3m", "share_of_atoms": 0.167, "formation_energy_eV_per_atom": -4.197, "structure_is_from": "the Materials Project"}], "energy_above_that_mixture_meV_per_atom": -48}, "notes_on_the_results": {"notes": ["A learned potential took the relaxation's first steps, and DFT finished it. Its relaxation looked for no distortion of lower symmetry, except any that an order of spins or orbitals brings. A separate calculation of its harmonic phonons, in the same method, gave an imaginary mode. That may mean that the crystal would distort at 0 K, but in a metal or a magnet it can also be only an error of that calculation. These values are for the structure as given.", "The lowest orders that were compared lie within 1 meV per magnetic atom of each other, so in this method the crystal would order only below about 10 K, if at all, unless other pairs of spins couple more strongly.", "Through its 10 F, Ba shares a face with 1 W, edges with 2 Ba, and corners with 2 Ba and 7 W. Through its 7 F, W shares a face with 1 Ba, and corners with 7 Ba.", "Learned potentials relaxed some other structures of this formula and put them higher, and DFT didn't calculate them, so one may still be lower.", "The magnetic order is undecided, since the lowest states are too close to rank with confidence.", "The gap depends on the order: in r²SCAN+U and on the same k-points, another state, with opposed spins and no net moment, has a gap that is 0.07 eV wider.", "Occupations of the d shells' natural orbitals, out of 1 for each spin, with U = 3 eV on W: W, majority 0.97, 0.30, 0.29, 0.28, 0.24 and minority 0.29, 0.28, 0.27, 0.22, 0.18.", "The electrons with a U may settle in several states, and this is the lowest that a search found in this cell.", "The band gap is direct, at the zone-boundary point k = (0, 0, 0.5). Both edges of the gap belong to the majority spin. Here k is in the reciprocal axes of the conventional cell."]}, "run_times": {"relaxation_and_ground_state": ["The learned potential PET-MAD, first guess at the structure, which DFT may not use (18 atoms): 17 s on 4 vCPUs (AMD EPYC).", "r²SCAN+U single point, 11 runs (18 atoms): from 14 s (45 k-points, light settings) to 37 s (45 k-points, spin-polarised, light settings) on 4 vCPUs (AMD EPYC), summing to 4.1 min.", "r²SCAN+U single point, 12 runs (spin-polarised): from 10 s (36 atoms, 20 k-points, light settings) to 51 s (36 atoms, 80 k-points) on 16 vCPUs (AMD EPYC), summing to 3.4 min.", "r²SCAN+U search for the lowest filling of the orbitals, 2 runs (18 atoms, 12 k-points, spin-polarised, light settings): 15 s to 4.8 min each on 4 vCPUs (AMD EPYC).", "r²SCAN+U relaxation (18 atoms, 45 k-points, spin-polarised, 8 steps): 17 s on 16 vCPUs (AMD EPYC).", "r²SCAN+U single point with band energies, 4 runs (18 atoms, spin-polarised): from 13 s (24 k-points, bands at 16 k-points) to 24 s (160 k-points, bands at 17 k-points) on 16 vCPUs (AMD EPYC), summing to 80 s.", "r²SCAN+U+SOC single point with band energies (18 atoms, 24 k-points, bands at 16 k-points): 75 s on 16 vCPUs (AMD EPYC).", "Together these used 2.3 vCPU-hours."]}}